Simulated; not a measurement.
{"formula": "Lu2Ti2O7", "space_group": "C2/m", "property": "relaxed structure and formation energy", "method": {"name": "r²SCAN", "program": "dft", "known_error": "On oxides and halides in our tests, it missed measured formation enthalpies by 0.07 eV per atom and volumes by 1% on average. Its competing phases and elements may have used any of our builds. Put on one zero, their energies agreed within 0.13 meV per atom in nine of ten, but about one magnetic run in fifty ended in another state."}, "notes": ["A learned potential took the relaxation's first steps, and DFT finished it. No distortion of lower symmetry was looked for, except any that an order of spins or orbitals brings, so the crystal may be unstable against one.", "The hull is built from a list of measured and predicted phases of these elements, in the same method. Most of those were relaxed by a learned potential and then loosely by DFT, which in a few left the potential's cell as it was.", "In our tests the cohesive energies of 22 transition metals missed by 0.4 eV per atom on average, and a compound carries its elements' errors in proportion.", "A label such as O1 counts that element's sites, in the structure's order.", "The formation energy is relative to hcp Lu (ferromagnetic in r²SCAN, unlike the real metal; the moments lower that metal by about 25 meV per Lu atom), ω-Ti (lower in r²SCAN than its usual form) and O₂ molecules.", "In a wide-gap oxide of Ti, V, Nb, Ta, Mo or W, the gap in r²SCAN is typically 0 to 15% below the measured edge of absorption, by our tests."], "values": {"formation_energy_eV_per_atom": -3.596, "energy_above_hull_meV_per_atom": 21, "cohesive_energy_eV_per_atom": 7.04, "band_gap_eV": 4.13, "gap_is_direct": false, "least_direct_gap_eV": 4.22, "density_g_per_cm3": 5.94, "volume_Å3_per_atom": 14.18, "magnetic_order": "none", "dimensions_of_bonding": 3, "is_polar": false, "nearest_neighbours_Å": {"Ti–O": 1.82, "Lu–O": 2.16}, "neighbours": {"Lu": "6 O (2 at 2.16 and 4 at 2.25 Å)", "Ti": "5 O (4 at 1.82 to 1.87 and 1 at 2.35 Å) [distorted TiO₅ trigonal bipyramid]", "O1": "2 Ti at 1.82 Å (180° apart)", "O2": "2 Ti at 1.87 and 2.35 Å and 2 Lu at 2.25 Å", "O3": "1 Ti at 1.83 Å and 2 Lu at 2.16 and 2.25 Å"}, "shortest_distances_of_other_pairs_Å": {"Ti–Ti": 3.28, "Lu–Ti": 3.38, "Lu–Lu": 3.48}, "lowest_mixture_of_other_formulas": [{"formula": "Lu2Ti4O11", "space_group": "C2/c", "share_of_atoms": 0.515, "formation_energy_eV_per_atom": -3.509, "structure_is_by_analogy": true}, {"formula": "Lu2TiO5", "space_group": "Pnma", "share_of_atoms": 0.485, "formation_energy_eV_per_atom": -3.697, "structure_is_from": "the Materials Project"}], "energy_above_that_mixture_meV_per_atom": 4}, "measured": ["Measured on Lu2Ti2O7 (Fd-3m): density 7290 kg/m³.", "Measured on Lu2Ti2O7 (Fd-3m): density 7290 kg/m³, or 7.29 g/cm³."], "structure": {"cell": {"a": 6.604, "b": 9.221, "c": 5.217, "beta": 100.91}, "sites": [["Lu", "4g", 0, 0.3115, 0], ["Ti", "4i", 0.2488, 0, 0.3995], ["O", "2c", 0, 0, 0.5], ["O", "4i", 0.4271, 0, 0.7246], ["O", "8j", 0.2315, 0.1658, 0.2053]], "relaxed_in": "r²SCAN", "before_relaxation": {"source": "a calculated one from the Alexandria database", "space_group": "C2/m", "cell": {"a": 6.616, "b": 9.272, "c": 5.253, "beta": 100.91}, "sites": [["Lu", "4g", 0, 0.3124, 0], ["Ti", "4i", 0.2492, 0, 0.3974], ["O", "2c", 0, 0, 0.5], ["O", "4i", 0.4272, 0, 0.726], ["O", "8j", 0.2305, 0.166, 0.2023]]}}, "notes_on_the_results": {"notes": ["Through its 6 O, Lu shares edges with 3 Lu and 2 Ti, and corners with 4 Ti. Through its 5 O, Ti shares edges with 2 Lu and 1 Ti, and corners with 4 Lu and 1 Ti (Ti–O–Ti 180°).", "The crystal lies 21 meV per atom above another structure of this formula, one built by analogy with a form of Tb₂Ti₂O₇, in space group P2_1. That structure has a formation energy of −3.617 eV per atom and 11.3 Å³ per atom, and is listed with 44 atoms in its primitive cell. On its own mesh of k-points, that structure's gap is 3.5 eV in r²SCAN.", "Another structure of this formula, one from the Materials Project in space group Fd-3m, lies 2 meV per atom below the crystal, which counts as a tie, and its volume is about 20% smaller.", "The relaxed crystal is itself among the listed phases, one built by analogy.", "No moments survive from a start with parallel spins.", "The band gap is indirect, from the zone-boundary point k = (0, 1, 0.5) to a point near k = (0.39, 0, −0.17). The least direct gap lies at the zone-boundary point k = (0, 1, 0.5). Here k is in the reciprocal axes of the conventional cell."]}, "run_times": {"relaxation_and_ground_state": ["The learned potential PET-MAD, first guess at the structure, which DFT may not use (11 atoms): 12 s on 4 vCPUs (AMD EPYC).", "r²SCAN single point, 2 runs (11 atoms): 9 s (64 k-points, spin-polarised) and 12 s (240 k-points) on 4 vCPUs (AMD EPYC).", "r²SCAN relaxation (11 atoms, 64 k-points, 6 steps): 10 s on 4 vCPUs (AMD EPYC).", "r²SCAN single point with band energies (11 atoms, 64 k-points, bands at 127 k-points): 7 s on 16 vCPUs (AMD EPYC).", "r²SCAN single point with band energies (11 atoms, 64 k-points, bands at 20 k-points): 9 s on 4 vCPUs (AMD EPYC).", "Together these used 5.3 vCPU-minutes."]}}